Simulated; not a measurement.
{"series": "Sc on Y's site in different crystals", "what_changes": "the host, in order of its band gap", "about": "These values are gathered from the members' own records, and the series may have further members that aren't given here. A pair of members is compared in the methods that have both. The methods disagree on it if two put it in opposite orders, each by more than any stated margin, and it's otherwise too close to tell if one is within that margin. Signs are counted likewise. A percentage is null where the mean size is within the margin. Agreement between methods doesn't show that they're right.", "quantities": [{"quantity": "the acceptor level, at which it turns negative, in eV above the valence-band top", "methods_and_checks": ["Each member is one guest atom in a supercell at one k-point, corrected for the cell's size, and usually by a larger cell in r²SCAN, which in narrow gaps has four. With VASP its structures were searched for in PBEsol and relaxed in r²SCAN, with rVV10 where that is named. The hybrids HSE06 and DD-RSH-CAM, in our DFT code, start mainly from those and from each other's, and r²SCAN's levels are set against HSE06's band edges, so the three aren't independent. Spin–orbit coupling is left out. Where an element has several sites, members may be on different ones. A value that isn't settled is left out, and the members' own records have further doubts. On 104 measured levels r²SCAN was 14% of the gap off on average, which passed our mark. It missed on 3d metals on a site and in Ge. On 105 measured levels HSE06 was 13% of the gap off on average, which passed our mark. It missed on 3d metals on a site, on interstitials and in Ge. On 98 measured levels DD-RSH-CAM was 16% of the gap off on average, which passed our mark. It missed on 3d metals on a site, on interstitials, in Ge, on single acceptors, on interstitial hydrogen and on 3d metals. The tests of the method as it's run here weren't blind: the calculation, and our rules for which values count, were refined after results on those cases had been seen, though nothing was fitted to them. In earlier blind tests against measurement, all three passed our mark on hydrogen and missed it on single donors, and r²SCAN passed it on 3d metals and missed it on single acceptors. A level in the gap is never negative, so the tally of signs says nothing here."], "members": [{"member": "YAl3N4 (Cm)", "note": "None was found in r²SCAN. It isn't settled in HSE06 and DD-RSH-CAM."}, {"member": "Y2O3 (Ia-3)", "note": "None was found in r²SCAN. None is counted, though there may be one, in HSE06. It isn't settled in DD-RSH-CAM."}, {"member": "Y3Al5O12 (Ia-3d)", "r²SCAN": 5.95, "HSE06": 5.98, "DD-RSH-CAM": 7.28}, {"member": "YOF (R-3m)", "note": "It is (0/−2) in DD-RSH-CAM.", "r²SCAN": 6.1, "HSE06": 6.21, "DD-RSH-CAM": 7.51}], "agreement": {"margin": 0.05, "all methods": {"on_each_member's_sign": {"agree": 2, "disagree": 0}, "on_each_pair's_order": {"agree": 1, "disagree": 0}}, "HSE06 against r²SCAN": {"on_each_member's_sign": {"agree": 2, "disagree": 0}, "on_each_pair's_order": {"agree": 1, "disagree": 0}, "mean_difference": 0.07, "mean_absolute_difference_as_percent_of_the_mean_size": 1.2, "mean_absolute_difference_in_changes_between_members_as_percent_of_their_mean_size": 53.3}, "DD-RSH-CAM against r²SCAN": {"on_each_member's_sign": {"agree": 2, "disagree": 0}, "on_each_pair's_order": {"agree": 1, "disagree": 0}, "mean_difference": 1.37, "mean_absolute_difference_as_percent_of_the_mean_size": 22.7, "mean_absolute_difference_in_changes_between_members_as_percent_of_their_mean_size": 53.3}}}, {"quantity": "formation energy from the elements at 0 K, with the Fermi level in mid-gap, in eV", "methods_and_checks": ["The guest comes from its element at 0 K, and any atom that it replaces returns to its own, so no compound limits their chemical potentials. The Fermi level is in the middle of HSE06's gap, and each method has its own lowest charge there. The elements have r²SCAN's structures and magnetic orders in each method, but for weak moments and moves worth under 0.05 eV, and any change that r²SCAN found in a larger supercell is added in each. Unless it's noted otherwise, the r²SCAN and rev-vdW-DF2 values are VASP's, shifted by our DFT code's difference from it on single points in r²SCAN. The HSE06 value comes from the same code and supercells as its levels, with no dispersion forces. The rev-vdW-DF2 value comes from single points in VASP on r²SCAN's structures and spins, at each charge within 0.5 eV of the lowest in r²SCAN. HSE06's and rev-vdW-DF2's formation energies haven't been checked against measurements."], "members": [{"member": "YAl3N4 (Cm)", "note": "HSE06's value rests on elemental Sc and Y, and a hybrid is poorly suited to a metal with partly filled d bands.", "r²SCAN": -1.38, "HSE06": -1.4, "rev-vdW-DF2": -1.36}, {"member": "Y2O3 (Ia-3)", "note": "HSE06's value rests on elemental Sc and Y, and a hybrid is poorly suited to a metal with partly filled d bands.", "r²SCAN": 0.32, "HSE06": 0.27, "rev-vdW-DF2": 0.31}, {"member": "Y3Al5O12 (Ia-3d)", "note": "HSE06's value rests on elemental Sc and Y, and a hybrid is poorly suited to a metal with partly filled d bands.", "r²SCAN": 0.72, "HSE06": 0.66, "rev-vdW-DF2": 0.68}, {"member": "YOF (R-3m)", "note": "HSE06's value rests on elemental Sc and Y, and a hybrid is poorly suited to a metal with partly filled d bands.", "r²SCAN": 0.8, "HSE06": 0.71, "rev-vdW-DF2": 0.74}], "agreement": {"margin": 0.1, "all methods": {"on_each_member's_sign": {"agree": 4, "disagree": 0}, "on_each_pair's_order": {"agree": 5, "disagree": 0, "too_close_to_tell": 1}}, "HSE06 against r²SCAN": {"on_each_member's_sign": {"agree": 4, "disagree": 0}, "on_each_pair's_order": {"agree": 5, "disagree": 0, "too_close_to_tell": 1}, "mean_difference": -0.055, "mean_absolute_difference_as_percent_of_the_mean_size": 6.8, "mean_absolute_difference_in_changes_between_members_as_percent_of_their_mean_size": 3.2}, "rev-vdW-DF2 against r²SCAN": {"on_each_member's_sign": {"agree": 4, "disagree": 0}, "on_each_pair's_order": {"agree": 5, "disagree": 0, "too_close_to_tell": 1}, "mean_difference": -0.0225, "mean_absolute_difference_as_percent_of_the_mean_size": 4.0, "mean_absolute_difference_in_changes_between_members_as_percent_of_their_mean_size": 3.9}}}]}